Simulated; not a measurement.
{"formula": "Rb3P6N11", "space_group": "P4_132", "property": "electric field gradients and quadrupole couplings", "method": {"name": "r²SCAN", "program": "dft", "known_error": "In our tests on 74 crystals, 83 quadrupole couplings of various elements lay typically 10% from the measured ones, and within 25% four times in five, though small ones can be far off."}, "notes": ["The gradients are for atoms at rest. Vzz is the tensor's principal value of largest size. A coupling is the size of eQVzz/h, for the isotope's tabulated quadrupole moment Q (Stone, IAEA, INDC(NDS)-0833, 2021). A site's number counts its element's sites in the structure's order.", "The remaining notes are on the crystal's structure and ground state.", "The gap in r²SCAN is typically 20 to 30% too narrow, by our tests."], "caution": "Some of these results are doubtful; see the notes after them.", "values": {"sites": {"Rb1": {"Vzz_1e21_V_per_m2": -5.48, "asymmetry": 0.0, "isotope": "87Rb", "quadrupole_coupling_size_MHz": 17.7, "highest_NQR_line_MHz": 8.85}, "Rb2": {"Vzz_1e21_V_per_m2": 3.54, "asymmetry": 0.0, "isotope": "87Rb", "quadrupole_coupling_size_MHz": 11.4, "highest_NQR_line_MHz": 5.71}, "P": {"Vzz_1e21_V_per_m2": 4.73, "asymmetry": 0.73}, "N1": {"Vzz_1e21_V_per_m2": -7.7, "asymmetry": 0.0, "Vzz_axis": "along ⟨111⟩", "isotope": "14N", "quadrupole_coupling_size_MHz": 3.8, "highest_NQR_line_MHz": 2.85}, "N2": {"Vzz_1e21_V_per_m2": -4.91, "asymmetry": 0.87, "Vzz_axis": "at 89° to its shortest bond (to P)", "isotope": "14N", "quadrupole_coupling_size_MHz": 2.43, "highest_NQR_line_MHz": 2.35}, "N3": {"Vzz_1e21_V_per_m2": 6.05, "asymmetry": 0.28, "Vzz_axis": "at 24° to its shortest bond (to P)", "isotope": "14N", "quadrupole_coupling_size_MHz": 2.99, "highest_NQR_line_MHz": 2.46}}}, "structure": {"cell": {"a": 10.525}, "sites": [["Rb", "4a", 0.375, 0.375, 0.375], ["Rb", "8c", 0.7619, 0.7619, 0.7619], ["P", "24e", 0.0405, 0.8206, 0.5475], ["N", "8c", 0.1994, 0.1994, 0.1994], ["N", "12d", 0.125, 0.1914, 0.4414], ["N", "24e", 0.0109, 0.3466, 0.2767]], "relaxed_in": "r²SCAN", "starting_structure": "a calculated one from the Materials Project"}, "ground_state": {"method": "r²SCAN", "program": "dft", "energy_above_hull_meV_per_atom": 0, "magnetic_order": "none"}, "notes_on_the_results": {"notes": ["By Löwdin's projections, N1's p orbital along the axis of Vzz holds 1.76 electrons, and the two across it 1.38 each on average; N2's p orbital along the axis of Vzz holds 1.69 electrons, and the two across it 1.42 each on average; N3's p orbital along the axis of Vzz holds 1.29 electrons, and the two across it 1.65 each on average. These counts move charge from anions to cations, so they compare only between sites with like neighbours, and to about 0.03 electron. In our tests such counts followed large changes of a gradient, but not always those of about 10%.", "Where the asymmetry is near 1, Vzz's sign and axis say little."]}, "run_times": {"this_property": ["r²SCAN single point with electric field gradients (80 atoms, 32 k-points): 26 s on 16 vCPUs (AMD EPYC).", "r²SCAN single point (80 atoms, 32 k-points): 50 s on 16 vCPUs (AMD EPYC).", "Together these used 20 vCPU-minutes."]}}